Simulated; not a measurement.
{"formula": "Yb5Ru19P12", "space_group": "P-62m", "property": "orbital make-up of the electronic states", "method": {"name": "r²SCAN, with Löwdin's projections of the states", "program": "our DFT code", "known_error": "In our tests on 61 crystals, our DFT code and VASP agreed within 0.05 eV on a centre and 1 point on a share nine times in ten, but another choice of orbitals often changes a share by 10 to 60% of itself, and typically moves a centre by 0.1 eV, or by 0.3 for an early metal's d and 0.7 for a metal's p."}, "notes": ["Our DFT code projects the states on free atoms' orbitals, made orthogonal by Löwdin's method, and our own script averages over energy, so counts and shares are approximate.", "A shell's centre is the mean energy of the middle 80% of its filled states, over all its element's atoms, and its marks are the means around their 10% and 90% points. Its count includes its share of the bonds, so a formally empty shell has one too.", "Energies are from the Fermi level, and states are counted down to −12 eV, or −17 for Yb 5d and P 3p. A shell may have gaps between its marks, so its centre is a mean and needn't be a level. Weight in a distant band can pull a mark far out, and the centre too.", "Densities of states are of both spins, and are converged to about 5%, except beside narrow peaks and in dips. Those at the Fermi level are averaged over about 0.1 eV, so beside a steep edge they take in its tail.", "The rest of the states lies in shells that aren't named, such as most elements' outer s, or in no orbital, as between the atoms. Most metals' empty p shells aren't projected on, so their neighbours' counts and shares take in part of that weight.", "The d shell of Yb is wide enough to take in part of the neighbours' states, so its weight in the filled states and at the Fermi level can be too high.", "These states are calculated without spin–orbit coupling, which would split Yb 4f.", "The remaining notes are on the crystal's structure and ground state.", "r²SCAN binds trivalent Yb too weakly, by about 0.6 eV for each Yb atom beyond its usual error, and divalent YbCl₂ by 0.4, in our tests against measurement. It also puts Yb's filled 4f levels too high, which narrows the gap of a compound of divalent Yb or closes it."], "caution": "The crystal's structure or ground state is in some doubt; see the notes after the results.", "structure": {"cell": {"a": 12.431, "c": 3.955}, "sites": [["Yb", "2c", "1/3", "2/3", 0], ["Yb", "3g", 0.1823, 0, 0.5], ["Ru", "1a", 0, 0, 0], ["Ru", "3f", 0.5549, 0, 0], ["Ru", "3g", 0.7164, 0, 0.5], ["Ru", "6j", 0.1852, 0.807, 0], ["Ru", "6k", 0.1252, 0.4918, 0.5], ["P", "3f", 0.3737, 0, 0], ["P", "3f", 0.8149, 0, 0], ["P", "6k", 0.172, 0.6942, 0.5]], "relaxed_in": "r²SCAN", "starting_structure": "a calculated one from the Materials Project"}, "values": {"filled_shells": {"Yb 5d": {"electrons_per_atom": 2.0, "centre_eV": null, "lower_mark_eV": null, "upper_mark_eV": -0.5}, "Yb 4f": {"electrons_per_atom": 13.5, "centre_eV": -0.77, "lower_mark_eV": -1.2, "upper_mark_eV": -0.3}, "Ru 4d": {"electrons_per_atom": 7.4, "centre_eV": -2.64, "lower_mark_eV": -5.8, "upper_mark_eV": -0.6}, "P 3p": {"electrons_per_atom": 3.3, "centre_eV": -5.09, "lower_mark_eV": -6.6, "upper_mark_eV": -2.1}}, "states_at_the_fermi_level_per_eV_per_atom": 0.96, "mean_states_per_eV_per_atom_in_ranges_from_the_fermi_level": {"−1.5 to 0 eV": 2.2, "−0.3 to 0 eV": 1.26, "0 to 0.3 eV": 0.6, "0 to 1.5 eV": 0.38}, "shares_at_the_fermi_level_percent": {"Ru 4d": 45, "Yb 4f": 41, "P 3p": 5, "Yb 5d": 5, "the rest": 5}, "states_at_the_fermi_level_per_eV_per_atom_of_its_element": {"Yb 5d": 0.32, "Yb 4f": 2.81, "Ru 4d": 0.81, "P 3p": 0.15}}, "ground_state": {"method": "r²SCAN", "program": "our DFT code", "energy_above_hull_meV_per_atom": 0, "magnetic_order": "ferromagnetic", "kind_of_order_is_decided_in_this_method": false}, "notes_on_the_results": {"notes": ["Part of Yb 5d lies far down, among the s bands, which pull its lower mark down to −11.7 eV, and can pull its centre too, which comes out at −3.94 eV, so neither is given as a value.", "Within 1.5 eV of the Fermi level the density of states, per eV and atom and averaged over about 0.1 eV, is highest (4.07) at −0.90 eV. It stays above half of that from −1.08 to −0.33 eV. Within 1.5 eV of the Fermi level it is lowest (0.20) at +0.90 eV.", "The remaining notes are on the crystal's structure and ground state.", "The magnetic order is undecided, since the lowest states are too close to rank with confidence. DFT often gives a metal weak moments that the real one lacks, so this one's may not be real.", "Spin–orbit coupling takes the ground state's density of states at the Fermi level from 0.96 to 1.28 per eV per atom. So large a change may come from a sharp peak, and is then unreliable.", "Spin–orbit coupling takes the ground state's largest spin moment from 0.38 to 0.26 μB."]}, "run_times": {"this_property": ["Our DFT code, r²SCAN single point with density of states, with its SCF unconverged, 2 runs (36 atoms, 612-point k-mesh for the density of states, spin-polarised): 31 min (144 k-points) and 83 min (350 k-points) on 16 vCPUs (Intel Xeon).", "Our DFT code, r²SCAN single point with density of states, 2 runs (36 atoms, 612-point k-mesh for the density of states, spin-polarised): 53 min (144 k-points) and 92 min (350 k-points) on 32 vCPUs (Intel Xeon).", "Together these used 108 vCPU-hours."]}}